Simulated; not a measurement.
{"formula": "Ge2As2O7", "space_group": "P-1", "property": "electric field gradients and quadrupole couplings", "method": {"name": "r²SCAN", "program": "dft", "known_error": "In our tests on 74 crystals, 83 quadrupole couplings of various elements lay typically 10% from the measured ones, and within 25% four times in five, though small ones can be far off."}, "notes": ["The gradients are for atoms at rest. Vzz is the tensor's principal value of largest size. A coupling is the size of eQVzz/h, for the isotope's tabulated quadrupole moment Q (Stone, IAEA, INDC(NDS)-0833, 2021). A site's number counts its element's sites in the structure's order.", "The remaining notes are on the crystal's structure and ground state.", "The gap in r²SCAN is typically 20 to 30% too narrow, by our tests."], "caution": "Some of these results are doubtful; see the notes after them.", "values": {"sites": {"Ge1": {"Vzz_1e21_V_per_m2": 2.85, "asymmetry": 0.47, "isotope": "73Ge", "quadrupole_coupling_size_MHz": 13.5, "highest_NQR_line_MHz": 2.21}, "Ge2": {"Vzz_1e21_V_per_m2": -2.84, "asymmetry": 0.52, "isotope": "73Ge", "quadrupole_coupling_size_MHz": 13.5, "highest_NQR_line_MHz": 2.19}, "Ge3": {"Vzz_1e21_V_per_m2": 4.88, "asymmetry": 0.47, "isotope": "73Ge", "quadrupole_coupling_size_MHz": 23.1, "highest_NQR_line_MHz": 3.78}, "Ge4": {"Vzz_1e21_V_per_m2": 2.9, "asymmetry": 0.25, "isotope": "73Ge", "quadrupole_coupling_size_MHz": 13.7, "highest_NQR_line_MHz": 2.28}, "As1": {"Vzz_1e21_V_per_m2": -25.9, "asymmetry": 0.3, "Vzz_axis": "at 57° to its shortest bond (to O)", "isotope": "75As", "quadrupole_coupling_size_MHz": 195, "highest_NQR_line_MHz": 98.9}, "As2": {"Vzz_1e21_V_per_m2": -27.1, "asymmetry": 0.23, "Vzz_axis": "at 60° to its shortest bond (to O)", "isotope": "75As", "quadrupole_coupling_size_MHz": 204, "highest_NQR_line_MHz": 103}, "As3": {"Vzz_1e21_V_per_m2": -26.8, "asymmetry": 0.21, "Vzz_axis": "at 57° to its shortest bond (to O)", "isotope": "75As", "quadrupole_coupling_size_MHz": 201, "highest_NQR_line_MHz": 101}, "As4": {"Vzz_1e21_V_per_m2": -26.2, "asymmetry": 0.21, "Vzz_axis": "at 54° to its shortest bond (to O)", "isotope": "75As", "quadrupole_coupling_size_MHz": 197, "highest_NQR_line_MHz": 99.2}, "O1": {"Vzz_1e21_V_per_m2": 12.2, "asymmetry": 0.55, "isotope": "17O", "quadrupole_coupling_size_MHz": 7.52, "highest_NQR_line_MHz": 2.14}, "O2": {"Vzz_1e21_V_per_m2": 11.3, "asymmetry": 0.89, "isotope": "17O", "quadrupole_coupling_size_MHz": 7.02, "highest_NQR_line_MHz": 1.89}, "O3": {"Vzz_1e21_V_per_m2": 12.1, "asymmetry": 0.32, "isotope": "17O", "quadrupole_coupling_size_MHz": 7.51, "highest_NQR_line_MHz": 2.21}, "O4": {"Vzz_1e21_V_per_m2": 14.2, "asymmetry": 0.26, "isotope": "17O", "quadrupole_coupling_size_MHz": 8.8, "highest_NQR_line_MHz": 2.6}, "O5": {"Vzz_1e21_V_per_m2": 12.2, "asymmetry": 0.61, "isotope": "17O", "quadrupole_coupling_size_MHz": 7.54, "highest_NQR_line_MHz": 2.13}, "O6": {"Vzz_1e21_V_per_m2": 11.3, "asymmetry": 0.54, "isotope": "17O", "quadrupole_coupling_size_MHz": 6.98, "highest_NQR_line_MHz": 1.99}, "O7": {"Vzz_1e21_V_per_m2": 11.9, "asymmetry": 0.72, "isotope": "17O", "quadrupole_coupling_size_MHz": 7.36, "highest_NQR_line_MHz": 2.04}, "O8": {"Vzz_1e21_V_per_m2": 10.8, "asymmetry": 0.71, "isotope": "17O", "quadrupole_coupling_size_MHz": 6.67, "highest_NQR_line_MHz": 1.85}, "O9": {"Vzz_1e21_V_per_m2": 13.1, "asymmetry": 0.63, "isotope": "17O", "quadrupole_coupling_size_MHz": 8.12, "highest_NQR_line_MHz": 2.29}, "O10": {"Vzz_1e21_V_per_m2": 12.6, "asymmetry": 0.7, "isotope": "17O", "quadrupole_coupling_size_MHz": 7.79, "highest_NQR_line_MHz": 2.17}, "O11": {"Vzz_1e21_V_per_m2": 12.3, "asymmetry": 0.62, "isotope": "17O", "quadrupole_coupling_size_MHz": 7.59, "highest_NQR_line_MHz": 2.14}, "O12": {"Vzz_1e21_V_per_m2": 11.4, "asymmetry": 0.72, "isotope": "17O", "quadrupole_coupling_size_MHz": 7.03, "highest_NQR_line_MHz": 1.95}, "O13": {"Vzz_1e21_V_per_m2": 13.5, "asymmetry": 0.43, "isotope": "17O", "quadrupole_coupling_size_MHz": 8.35, "highest_NQR_line_MHz": 2.42}, "O14": {"Vzz_1e21_V_per_m2": 12.6, "asymmetry": 0.59, "isotope": "17O", "quadrupole_coupling_size_MHz": 7.8, "highest_NQR_line_MHz": 2.21}}}, "structure": {"cell": {"a": 7.208, "b": 7.576, "c": 13.385, "alpha": 85.92, "beta": 80.72, "gamma": 80.21}, "sites": [["Ge", "2i", 0.0601, 0.4609, 0.1354], ["Ge", "2i", 0.2482, 0.8084, 0.6025], ["Ge", "2i", 0.2961, 0.9676, 0.7953], ["Ge", "2i", 0.332, 0.6142, 0.3979], ["As", "2i", 0.0765, 0.2085, 0.6442], ["As", "2i", 0.0848, 0.7982, 0.9955], ["As", "2i", 0.19, 0.2698, 0.334], ["As", "2i", 0.4097, 0.3606, 0.8186], ["O", "2i", 0.051, 0.2468, 0.0975], ["O", "2i", 0.0753, 0.0673, 0.7602], ["O", "2i", 0.0651, 0.6845, 0.647], ["O", "2i", 0.1553, 0.3991, 0.8257], ["O", "2i", 0.1683, 0.0289, 0.5594], ["O", "2i", 0.1701, 0.7944, 0.3555], ["O", "2i", 0.2088, 0.4334, 0.2283], ["O", "2i", 0.1786, 0.5726, 0.0299], ["O", "2i", 0.2227, 0.422, 0.4232], ["O", "2i", 0.2889, 0.8368, 0.909], ["O", "2i", 0.3973, 0.686, 0.507], ["O", "2i", 0.3911, 0.8193, 0.6971], ["O", "2i", 0.4435, 0.1228, 0.8075], ["O", "2i", 0.4539, 0.417, 0.6862]], "relaxed_in": "r²SCAN", "starting_structure": "a calculated one from the Alexandria database"}, "ground_state": {"method": "r²SCAN", "program": "dft", "energy_above_hull_meV_per_atom": 76, "magnetic_order": "none"}, "notes_on_the_results": {"notes": ["By Löwdin's projections, As2's p orbital along the axis of Vzz holds 0.97 electrons, and the two across it 0.56 each on average; As3's p orbital along the axis of Vzz holds 0.93 electrons, and the two across it 0.54 each on average; As4's p orbital along the axis of Vzz holds 0.94 electrons, and the two across it 0.54 each on average. These counts move charge from anions to cations, so they compare only between sites with like neighbours, and to about 0.03 electron. In our tests such counts followed large changes of a gradient, but not always those of about 10%.", "Where the asymmetry is near 1, Vzz's sign and axis say little."]}, "run_times": {"this_property": ["r²SCAN single point with electric field gradients (44 atoms, 60 k-points): 38 s on 16 vCPUs (AMD EPYC).", "r²SCAN single point (44 atoms, 60 k-points): 79 s on 16 vCPUs (Intel Xeon).", "Together these used 31 vCPU-minutes."]}}